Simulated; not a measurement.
{"formula": "SrCa3Sn2", "space_group": "Pmc2_1", "property": "surface energy and band edges", "of": {"face": "(0 1 0)", "termination": "Ca, with Sn at 0.66 Å beneath it as cut"}, "method": {"name": "r²SCAN on a slab, with HSE06 for the band edges that are marked so", "program": "dft", "known_error": "In our tests on ten faces, ionisation energies were on average 0.4 eV off in HSE06 and 0.8 in r²SCAN, and up to 1.1 and 1.7 too low (MgO), and seven faces' affinities 0.3 and 0.4 eV off on average, and up to 0.9 and 1.2; the surface energy is untested."}, "notes": ["The cut breaks 14.3 Ca–Sn (3.14 to 3.71 Å) bonds per nm², besides 14.3 Ca–Ca (3.76 to 3.86 Å) contacts, for the two new faces together.", "The slab is bare and stoichiometric. A learned potential (PET-OMat) chose its cut and starting positions, from which r²SCAN relaxed it, with its middle held. A reconstruction may have been missed.", "The values leave out spin–orbit coupling."], "values": {"surface_energy_J_per_m2": 0.67, "ionisation_energy_eV": 2.9, "electron_affinity_eV": 2.39, "ionisation_energy_hse06_eV": 2.94, "electron_affinity_hse06_eV": 2.36, "gap_at_face_eV": 0.51, "tensile_surface_stress_averaged_over_directions_N_per_m": -0.3, "outer_atoms_move_out_from_slab_middle_A": {"Ca": -0.31}}, "structure": {"cell": {"a": 5.112, "b": 9.569, "c": 8.234}, "sites": [["Sr", "2a", 0, 0.0662, 0], ["Ca", "2a", 0, 0.3252, 0.3697], ["Ca", "2b", 0.5, 0.1828, 0.6722], ["Ca", "2b", 0.5, 0.4293, 0.0441], ["Sn", "2a", 0, 0.3606, 0.7614], ["Sn", "2b", 0.5, 0.144, 0.2793]], "relaxed_in": "r²SCAN", "starting_structure": "a calculated one from the Alexandria database", "slab": {"atoms": 36, "thickness_A": 28.7, "surface_cell": {"a": 5.11, "b": 8.23, "gamma": 90.0}}}, "ground_state": {"method": "r²SCAN", "program": "dft", "energy_above_hull_meV_per_atom": 6, "magnetic_order": "none"}, "notes_on_the_results": {"notes": ["Another cut of this face gives 0.68 J/m².", "The remaining notes are on the crystal's structure and ground state.", "At its size, the gap in r²SCAN is typically 20 to 40% too narrow, by our tests, and can be under half the real one."]}, "run_times": {"this_property": ["The learned potential PET-OMat, first guess at the structure, which DFT may not use (12 atoms): 12 s on 4 vCPUs (Intel Xeon).", "The learned potential PET-OMat, screening and relaxations of candidate slabs, 3 runs (at most 128 atoms): from 35 s (1 face) to 3.9 min (13 faces) on 16 vCPUs (Intel Xeon), summing to 5.7 min.", "r²SCAN relaxation in a fixed cell, 11 runs (cell with vacuum): from 40 s (24 atoms, 15 k-points, 5 steps) to 1.8 min (36 atoms, 24 k-points, 4 steps) on 16 vCPUs (Intel Xeon), summing to 12 min.", "r²SCAN single point, 20 runs: from 19 s (24 atoms, 45 k-points) to 6.3 min (72 atoms, 36 k-points, cell with vacuum) on 16 vCPUs (Intel Xeon), summing to 30 min.", "r²SCAN single point, 8 runs: from 36 s (12 atoms, 90 k-points) to 79 s (24 atoms, 8 k-points, cell with vacuum) on 4 vCPUs (Intel Xeon), summing to 7.4 min.", "r²SCAN single point with band energies, 5 runs (36 atoms, cell with vacuum): from 95 s (18 k-points, bands at 18 k-points) to 2.2 min (55 k-points, bands at 18 k-points) on 16 vCPUs (Intel Xeon), summing to 9.2 min.", "r²SCAN single point with band energies (12 atoms, 54 k-points, bands at 1 k-point): 26 s on 4 vCPUs (Intel Xeon).", "HSE06 single point with band energies (12 atoms, 54 k-points, bands at 3 k-points): 35 s on 32 vCPUs (Intel Xeon).", "HSE06 single point, 5 runs (24 atoms, 8 k-points, cell with vacuum): 1.7 to 4.2 min each on 16 vCPUs (Intel Xeon), summing to 14 min.", "Together these used 20 vCPU-hours.", "These runs were for 6 cuts of its faces together."]}}